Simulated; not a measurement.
{"formula": "Ta2Ir2GaSb", "space_group": "I-42d", "property": "Pockels effect", "method": {"name": "r²SCAN perturbation theory for χ⁽²⁾, the Raman tensors, the Born charges and the vibrations at Γ, in a clamped cell at 0 K and at low optical frequency", "program": "The DFT code, with our own scripts for combining those by Veithen, Gonze and Ghosez's formula", "known_error": "In our tests on three crystals whose gaps in r²SCAN are under 1.5 eV, CdSe's r was 0.9 times the measured one, GaAs's 1.4 times, and CuCl's had the wrong sign."}, "notes": ["r is in Voigt's notation, with x, y and z along a, b and c. Symmetry gives the entries that aren't listed, and all change sign in the inverted crystal.", "Each largest value is over all polarisations of the light and directions of the field. The field's sense, which isn't given, is the one that makes r positive, and its parts' signs follow that.", "A field E changes the refractive index n by −n³rE/2.", "The values leave out spin–orbit coupling.", "The remaining notes are on the crystal's structure and ground state.", "In an intermetallic compound, boride, carbide or silicide of a transition metal, the gap in r²SCAN can be too wide as well as too narrow."], "values": {"largest_r_pm_per_V": 1.89, "largest_n3r_pm_per_V": 131, "largest_n3r_over_the_permittivity_along_the_field_pm_per_V": 5.25, "of_the_largest_r": {"light_polarised": "at θ = 54° from z and φ = 45° from x", "field": "at θ = 57° from z and φ = 45° from x", "electrons_part_pm_per_V": 1.07, "ions_part_pm_per_V": 0.82, "clamped_permittivity_along_the_field": 24.9, "vibrations_that_give_most": [{"frequency_cm-1": 168, "part_pm_per_V": 0.49, "kinetic_energy": "52% on Ta, 30% on Ga and 11% on Ir"}, {"frequency_cm-1": 167, "part_pm_per_V": 0.25, "kinetic_energy": "57% on Ta, 21% on Ir and 15% on Sb"}]}, "r_pm_per_V": {"r41": 1.66, "r63": 1.59}, "electrons_parts_pm_per_V": {"r41": 0.93, "r63": 0.93}, "ions_parts_pm_per_V": {"r41": 0.73, "r63": 0.66}, "refractive_indices_for_light_polarised": {"across c": 4.111, "along c": 4.102}}, "structure": {"cell": {"a": 6.103, "c": 12.18}, "sites": [["Ta", "8c", 0, 0, 0.2446], ["Ir", "8d", 0.247, 0.25, 0.125], ["Ga", "4a", 0, 0, 0], ["Sb", "4b", 0, 0, 0.5]], "relaxed_in": "r²SCAN", "starting_structure": "a calculated one from the Open Quantum Materials Database"}, "ground_state": {"method": "r²SCAN", "program": "dft", "energy_above_hull_meV_per_atom": 0, "magnetic_order": "none"}, "notes_on_the_results": {"notes": ["The electrons' response keeps r²SCAN's own gap, which is about 0.9 eV on its k-mesh, though a mesh can miss the band edges. The cell is clamped, as above its acoustic resonances, so the part that a piezoelectric strain adds is left out.", "The product n³r is largest for about the same light and field as r.", "The ratio of n³r to the clamped permittivity along the field is largest for about the same light and field as r."]}, "run_times": {"this_property": ["r²SCAN DFPT Raman tensors and χ⁽²⁾ with their ground state (12 atoms, 4×4×4 k-mesh, 8×8×8 k-mesh for the density and further k-points of its own for the field's response): 6.7 min on 16 vCPUs (Intel Xeon).", "r²SCAN DFPT Γ-point phonons, permittivity and Born charges with their ground state (12 atoms, 5×5×5 k-mesh, further k-points of its own for the field's response): 98 s on 16 vCPUs (Intel Xeon).", "Together these used 2.2 vCPU-hours."]}}